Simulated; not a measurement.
{"formula": "AgPbMnBr6", "space_group": "P312", "property": "magnetic ground state among collinear orders", "method": {"name": "r²SCAN+U+rVV10 (U = 1.7 eV on Mn)", "program": "dft", "known_error": "On oxides and halides with a U in our tests, it told rightly whether a magnet has a net moment or is an antiferromagnet in 158 of 184, missed measured ordered moments by 0.3 μB on average, and gave an order to 10 of 11 that really have none. Its competing phases and elements may have used any of our builds. Put on one zero, their energies agreed within 0.13 meV per atom in nine of ten, but about one magnetic run in fifty ended in another state."}, "notes": ["The moments are spins alone, and a site's is that within a sphere whose radius is about 0.4 of its atom's shortest bond.", "The values with spin–orbit coupling rest on a further run, with no atom moved and the spins started along c. All the others leave it out.", "The polarisation is averaged over about 0.1 eV.", "Moments that are too large can reverse the polarisation's sign, as they do in iron."], "caution": "Some of these results are doubtful; see the notes after them.", "structure": {"cell": {"a": 6.898, "c": 6.459}, "sites": [["Ag", "1a", 0, 0, 0], ["Pb", "1d", "1/3", "2/3", 0.5], ["Mn", "1e", "2/3", "1/3", 0], ["Br", "6l", 0.3403, 0.0275, 0.761]], "relaxed_in": "r²SCAN+U+rVV10 (U = 1.7 eV on Mn)", "starting_structure": "a calculated one from the Alexandria database"}, "values": {"magnetic_order": "ferromagnetic", "kind_of_order_is_decided_in_this_method": true, "net_moment_μB_per_formula_unit": 4.08, "magnetisation_T": 0.18, "site_moments_μB": {"Ag": -0.22, "Mn": 4.52, "Br": -0.07}, "spin_polarisation_at_fermi_level_percent": 61, "with_spin_orbit": {"sizes_of_spin_moments_μB": {"Ag": 0.13, "Mn": 4.52}, "net_spin_moment_μB_per_formula_unit": 4.42}, "without_it_on_the_same_k_points": {"sizes_of_spin_moments_μB": {"Ag": 0.16, "Mn": 4.52}, "net_spin_moment_μB_per_formula_unit": 4.32}, "list_of_orders": [{"order": "parallel spins", "energy_meV_per_magnetic_atom": 0}, {"order": "spins opposed in all of the Mn–Mn pairs at 6.46 Å and 2/3 at 6.90 Å", "energy_meV_per_magnetic_atom": 14.9}, {"order": "spins opposed in none of the Mn–Mn pairs at 6.46 Å and 2/3 at 6.90 Å", "energy_meV_per_magnetic_atom": 16.9}, {"order": "spins opposed in all of the Mn–Mn pairs at 6.46 Å and none at 6.90 Å", "energy_meV_per_magnetic_atom": 17.1}]}, "ground_state": {"method": "r²SCAN+U+rVV10", "program": "dft", "energy_above_hull_meV_per_atom": 54}, "notes_on_the_results": {"notes": ["By their coarse meshes of k-points, the list's energies can be several meV off.", "This is the lowest state found from 12 collinear starts. The list's distances and energies, per Mn, are from rougher runs with fewer k-points, on the structure relaxed from parallel spins. With the full k-points, and relaxed only where that promised a gain, the best other state lies 14.6 meV per Mn higher.", "The electrons with a U may settle in several states, and this is the lowest that a search found in this cell.", "It isn't a half-metal: the minority spin has a gap of 3.18 eV, but the Fermi level lies 0.06 eV below it.", "The crystal comes out as a metal with its U, which suits insulators: a U favours moments, and an order of charges or orbitals that would open a gap can be missed."]}}